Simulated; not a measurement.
{"series": "W(CH3)2* → W(CH3)* + CH3*, on the clean faces of conductors", "what_changes": "the face", "about": "These values are gathered from the members' own records, and the series may have further members that aren't given here. A pair of members is compared in the methods that have both. The methods disagree on it if two put it in opposite orders, each by more than any stated margin, and it's otherwise too close to tell if one is within that margin. Signs are counted likewise. A percentage is null where the mean size is within the margin. Agreement between methods doesn't show that they're right.", "quantities": [{"quantity": "the reaction's energy, in eV", "methods_and_checks": ["Plane-wave PAW DFT. rev-vdW-DF2 made the structures and vibrations, from starts that learned potentials proposed, and r²SCAN+rVV10, optB88-vdW and RPBE are single points on those structures. optB88-vdW is close kin to rev-vdW-DF2, so their agreement shows little, and RPBE has no dispersion, so it binds large fragments too weakly. A star marks what is adsorbed. Each fragment is alone in its cell on a clean face, where a film that grows is crowded and rough. Energies are electronic, with no zero-point energy unless they say so. Against 9 binding energies of H, O and small molecules on Ru, Rh and Ir, derived from measurements, the mean absolute error was 0.33 eV (29% of the mean size) in rev-vdW-DF2, 0.49 (43%) in r²SCAN+rVV10, 0.33 (29%) in optB88-vdW and 0.29 (25%) in RPBE. In rev-vdW-DF2, all of them were too strong. RPBE's error is mostly that of NH₃ and two alkanes, which it binds too weakly or not at all. In rev-vdW-DF2, 7 differences between them of over 0.2 eV (0.61 on average) were 25% off, and 100% had the right sign. So rev-vdW-DF2 missed our pass mark (0.2 eV and 25%, with differences under 50% off and 85% right in sign). Trends between faces are barely tested. No measured case had a halogen, a precursor or a large ligand, or was on Mo or a compound. In all 26 whole reactions that were checked against tabulated enthalpies (of metal halides, carbonyls and RuO₄), all four methods put the way from the gaseous precursor to the film too far uphill, by a mean 1.6 to 1.9 eV a molecule (47% to 57% of the mean size). Their spread doesn't show this error, and how it's shared among the steps is unknown."], "members": [{"member": "W(110)", "rev-vdW-DF2": 0.28, "r²SCAN+rVV10": 0.23, "optB88-vdW": 0.28, "RPBE": 0.13}, {"member": "tetragonal WSi₂(112)", "rev-vdW-DF2": -0.57, "r²SCAN+rVV10": -0.51, "optB88-vdW": -0.64, "RPBE": -0.84}], "agreement": {"margin": 0.05, "all methods but RPBE": {"on_each_member's_sign": {"agree": 2, "disagree": 0}, "on_each_pair's_order": {"agree": 1, "disagree": 0}}, "all methods": {"on_each_member's_sign": {"agree": 2, "disagree": 0}, "on_each_pair's_order": {"agree": 1, "disagree": 0}}, "r²SCAN+rVV10 against rev-vdW-DF2": {"on_each_member's_sign": {"agree": 2, "disagree": 0}, "on_each_pair's_order": {"agree": 1, "disagree": 0}, "mean_difference": 0.005, "mean_absolute_difference_as_percent_of_the_mean_size": 12.9, "mean_absolute_difference_in_changes_between_members_as_percent_of_their_mean_size": 12.9}, "optB88-vdW against rev-vdW-DF2": {"on_each_member's_sign": {"agree": 2, "disagree": 0}, "on_each_pair's_order": {"agree": 1, "disagree": 0}, "mean_difference": -0.035, "mean_absolute_difference_as_percent_of_the_mean_size": 8.2, "mean_absolute_difference_in_changes_between_members_as_percent_of_their_mean_size": 8.2}, "RPBE against rev-vdW-DF2": {"on_each_member's_sign": {"agree": 2, "disagree": 0}, "on_each_pair's_order": {"agree": 1, "disagree": 0}, "mean_difference": -0.21, "mean_absolute_difference_as_percent_of_the_mean_size": 49.4, "mean_absolute_difference_in_changes_between_members_as_percent_of_their_mean_size": 14.1}}}, {"quantity": "the barrier, as the rise from the reactants to the highest of them, the top and the products, in eV", "methods_and_checks": ["Plane-wave PAW DFT. rev-vdW-DF2 made the structures and vibrations, from starts that learned potentials proposed, and r²SCAN+rVV10, optB88-vdW and RPBE are single points on those structures. optB88-vdW is close kin to rev-vdW-DF2, so their agreement shows little, and RPBE has no dispersion, so it binds large fragments too weakly. A star marks what is adsorbed. Each fragment is alone in its cell on a clean face, where a film that grows is crowded and rough. Energies are electronic, with no zero-point energy unless they say so. Against 15 barriers of small molecules on Ru, Rh, Ir and NiAl, derived from measurements (three are those of functionals that match molecular beams, one of them RPBE), the mean absolute error was 0.41 eV (46% of the mean size) in rev-vdW-DF2, 0.50 (55%) in r²SCAN+rVV10, 0.35 (39%) in optB88-vdW and 0.16 (18%) in RPBE. On average rev-vdW-DF2 put the 7 from the gas 0.56 eV (77%) too low, the 5 splittings on the surface 0.29 eV (31%) too low and the 3 recombinations 0.28 eV (22%) too high. In rev-vdW-DF2, 29 differences between them of over 0.2 eV (0.87 on average) were 58% off, and 86% had the right sign. So rev-vdW-DF2 missed our pass mark (0.2 eV and 25%, with differences under 50% off and 85% right in sign). RPBE met it. Trends between faces are barely tested. No measured case had a halogen, a precursor or a large ligand, or was on Mo or a silicide. In all 26 whole reactions that were checked against tabulated enthalpies (of metal halides, carbonyls and RuO₄), all four methods put the way from the gaseous precursor to the film too far uphill, by a mean 1.6 to 1.9 eV a molecule (47% to 57% of the mean size). Their spread doesn't show this error, and how it's shared among the steps is unknown."]}]}